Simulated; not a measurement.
{"formula": "YNb2Fe2", "space_group": "I4/mmm", "property": "plasma frequency and Fermi velocity", "method": {"name": "r²SCAN", "program": "The DFT code and BoltzTraP2 26.3.1", "known_error": "In our tests on 28 metals, its plasma frequencies missed the measured ones by 13% in the median and were mostly too high, most of all in the magnets Fe and FeSn, at 1.7 and 2.6 times the measured."}, "notes": ["BoltzTraP2 interpolated the bands from 210 irreducible k-points. The sums over the Fermi surface are at 300 K, without spin–orbit coupling. The plasma frequency is Drude's, unscreened. All electrons are taken to have one mean free path λ, which isn't calculated. Correlations that make electrons heavier are left out.", "These are the figures of the magnetic order that is given, and can change much with that order.", "The remaining notes are on the crystal's structure and ground state.", "r²SCAN puts the magnetic metals Cr, Fe and Co too low in energy beside many of their compounds, so one that has been made can seem unstable, most of all where that element is among its competing phases.", "r²SCAN can give a metal moments that are too large, or that the real one lacks, and can choose the wrong order."], "structure": {"cell": {"a": 4.256, "c": 9.992}, "sites": [["Y", "2a", 0, 0, 0], ["Nb", "4d", 0, 0.5, 0.25], ["Fe", "4e", 0, 0, 0.3864]], "relaxed_in": "r²SCAN", "starting_structure": "a calculated one from the Alexandria database"}, "values": {"plasma_frequency_eV": 3.31, "rms_fermi_velocity_1e5_m_per_s": 3.77, "resistivity_times_mean_free_path_1e-16_ohm_m2": 17.8, "lowest_plasma_frequency_eV": 2.66, "highest_plasma_frequency_eV": 3.59, "resistivity_times_mean_free_path_along_best_axis_1e-16_ohm_m2": 16.0, "resistivity_times_mean_free_path_along_worst_axis_1e-16_ohm_m2": 23.0}, "ground_state": {"method": "r²SCAN", "program": "dft", "energy_above_hull_meV_per_atom": 181, "magnetic_order": "antiferromagnetic"}, "notes_on_the_results": {"notes": ["The plasma frequency is 3.59 eV in the ab plane and 2.66 along c, with a root mean square of 3.31. On their own k-mesh, these sums have 0.53 states per eV and atom at the Fermi level.", "The resistivity times λ is 16.0 × 10⁻¹⁶ Ω m² in the ab plane and 23.0 along c, with a harmonic mean of 17.8."]}, "run_times": {"this_property": ["r²SCAN single point with band energies (5 atoms, 972 k-points, bands at 89 k-points, spin-polarised): 35 s on 4 vCPUs (AMD EPYC).", "r²SCAN single point with band energies, 2 runs (5 atoms, 972 k-points, spin-polarised): 16 s (bands at 210 k-points) and 24 s (bands at 320 k-points) on 16 vCPUs (AMD EPYC).", "BoltzTraP2, band interpolation and Boltzmann transport, 2 runs (5 atoms, 10 bands): 5 s (89 irreducible k-points) and 5 s (210 irreducible k-points) on 4 vCPUs (Intel Xeon).", "Together these used 14 vCPU-minutes."]}}